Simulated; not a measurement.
{"material": "amorphous Si₅₃B₃₆Zr₁₁ oxide", "family": "silicate glasses and oxynitrides", "design": {"base": "Si", "second": "Zr", "second_percent": 11, "third": "B", "third_percent": 36, "fourth": null, "fourth_percent": 0, "nitrogen": 0}, "nominal_atomic_percent": {"B": 12.77, "O": 64.54, "Si": 18.79, "Zr": 3.9}, "method": "One cell of this glass, which learned potentials quenched from the melt and DFT then relaxed. One cell's values scatter about the glass's. Springs kept the hot anions from pairing. So fast a quench leaves more disorder than a real glass has, and the composition may really crystallise or unmix. VASP then calculated the cells in r²SCAN+rVV10 at one k-point, without spin. A cell counts as relaxed if no force is over 0.15 eV/Å. A learned potential proposes how the ions follow a strain or a field, and directions in which it slides are pinned. That can leave one cell's modulus a fifth too high. The moduli are Voigt's averages, an upper bound. Neighbours are counted within 1.32 times the cation's usual distance to its three nearest anions, and their means are over the cations. The mean bond length averages each kind of bond's median. The formation energy is from the elements' crystals and molecules, whose runs had their own cutoff and k-meshes, with no correction. The electrons' responses are plain r²SCAN's. The spectrum is of independent electrons on a finer mesh, with the empty bands raised by HSE06's shift. Tauc's line is fitted where α is 30,000 to 100,000 per cm, and no gap is given where it ends well below the cells' lowest transitions. The index is at 633 nm, from ε∞ in a finite field, with that spectrum's dispersion.", "check_against_measurements": {"summary": "Against measurements on dense films and bulk glasses of oxides and oxynitrides, this method's mean error, and its root-mean-square error in a change, were: density 1% low and 5% (45 cases); Young's modulus 18% low and 21% (29 cases); index 1% high and 3% (34 cases); dielectric constant κ 3% low and 37% (76 cases); Tauc gap 13% low and 23% (31 cases, and 1 with no value). Over amorphous materials of all sorts, they were 1% high and 2% for 50 bond lengths, and 1% high and 13% for 53 coordination numbers. No formation energy or thermal conductivity was compared.", "properties": {"density": {"bar": "met", "least_change_taken_as_resolved": "12%"}, "Young's modulus": {"bar": "missed, with an error in a change of 21% (23% among films), against a bar of 11% and 64% for predicting no change", "least_change_taken_as_resolved": "26%"}, "refractive index": {"bar": "missed, with an error in a change of 4.1% among films, against a bar of 3.5% and 19% for predicting no change", "least_change_taken_as_resolved": "7%"}, "dielectric constant κ": {"bar": "missed, with an error in a change of 37% (45% among films), against a bar of 15% and 90% for predicting no change", "least_change_taken_as_resolved": "57%"}, "Tauc gap": {"bar": "missed, with an error in a change of 23%, against a bar of 9% and 39% for predicting no change", "least_change_taken_as_resolved": "26%"}, "mean bond length": {"bar": "missed, with an error in a change of 2.7% among films, against a bar of 2% and 22% for predicting no change", "least_change_taken_as_resolved": "4%"}, "mean coordination number": {"bar": "missed, with an error in a change of 13% (15% among films), against a bar of 10% and 69% for predicting no change", "least_change_taken_as_resolved": "17%"}}}, "atoms_in_the_cell": {"B": 12, "O": 62, "Si": 18, "Zr": 4}, "density_g_per_cm3": 2.455, "youngs_modulus_gpa": 50.112, "mean_coordination": 3.853, "mean_bond_length_angstrom": 1.621, "formation_energy_ev_per_atom": -2.861, "bulk_modulus_gpa": 28.963, "shear_modulus_gpa": 20.68, "failures": [], "structure_from_the_learned_potential": {"cubic_cell_side_angstrom": 11.008, "positions_angstrom": {"B": [[9.641, 8.685, 7.227], [5.29, 6.233, 2.711], [8.513, 6.376, 6.704], [4.742, 6.194, 5.072], [6.763, 9.94, 3.346], [6.391, 8.352, 1.682], [10.712, 9.452, 10.729], [5.918, 2.242, 1.507], [5.037, 7.915, 10.925], [0.824, 7.05, 3.254], [8.041, 1.193, 9.145], [9.946, 1.901, 1.959]], "O": [[2.729, 9.268, 8.662], [6.832, 9.605, 2.021], [3.261, 0.432, 3.789], [3.912, 6.28, 2.223], [6.859, 2.772, 2.385], [7.735, 9.494, 4.199], [5.472, 5.714, 4.051], [1.137, 7.572, 4.473], [6.33, 8.031, 0.327], [0.651, 10.414, 10.589], [8.264, 4.658, 3.511], [10.415, 5.756, 0.709], [5.888, 2.717, 0.23], [9.394, 9.609, 6.139], [1.774, 0.754, 1.551], [9.95, 3.941, 9.903], [7.368, 0.502, 10.127], [9.008, 1.134, 1.249], [5.127, 10.324, 8.796], [9.207, 5.898, 5.628], [1.771, 9.786, 6.197], [3.666, 4.45, 0.263], [1.025, 3.43, 7.449], [1.077, 1.999, 10.397], [0.94, 5.702, 3.009], [5.685, 4.785, 8.796], [8.516, 3.334, 5.876], [10.629, 4.015, 4.516], [10.229, 3.184, 1.502], [5.812, 10.736, 3.884], [9.389, 9.816, 10.943], [8.124, 4.495, 0.773], [7.636, 1.786, 8.005], [6.073, 5.239, 1.817], [3.677, 7.008, 4.798], [10.572, 9.217, 8.034], [5.945, 7.532, 2.645], [5.864, 3.434, 6.601], [8.948, 7.525, 7.333], [3.346, 2.593, 6.52], [1.91, 6.505, 0.405], [1.135, 1.401, 5.506], [5.215, 0.822, 6.689], [6.851, 9.788, 6.786], [4.3, 9.264, 6.574], [4.204, 8.975, 10.835], [7.448, 5.686, 7.184], [9.408, 1.157, 9.585], [10.011, 1.525, 7.163], [1.47, 1.018, 7.936], [8.067, 0.775, 5.557], [10.525, 1.392, 3.041], [2.276, 7.381, 6.916], [5.056, 2.181, 4.482], [4.527, 6.644, 10.729], [3.118, 0.284, 10.318], [10.992, 8.127, 10.692], [0.404, 7.79, 2.197], [4.982, 5.876, 6.393], [1.951, 3.32, 3.487], [5.02, 1.338, 1.962], [1.832, 5.197, 5.394]], "Si": [[2.795, 8.908, 7.087], [9.732, 4.328, 0.44], [1.103, 4.519, 4.108], [5.366, 10.315, 7.195], [1.817, 2.191, 6.776], [1.679, 0.618, 10.99], [2.215, 6.77, 5.423], [9.132, 4.455, 4.873], [8.541, 1.905, 6.607], [7.364, 4.302, 2.232], [0.411, 7.011, 0.75], [8.808, 0.294, 10.935], [4.871, 2.274, 6.076], [3.358, 5.96, 0.755], [3.788, 10.002, 9.657], [7.925, 10.171, 5.641], [6.0, 4.935, 7.222], [4.749, 0.903, 3.511]], "Zr": [[0.275, 10.786, 6.886], [1.539, 1.409, 3.4], [10.987, 2.565, 8.913], [5.555, 4.569, 10.725]]}}, "structure_relaxed_by_dft": {"cubic_cell_side_angstrom": 11.044, "positions_angstrom": {"B": [[9.657, 8.705, 7.266], [5.306, 6.242, 2.719], [8.532, 6.386, 6.722], [4.759, 6.198, 5.086], [6.79, 9.968, 3.364], [6.406, 8.373, 1.689], [10.762, 9.497, 10.754], [5.949, 2.252, 1.531], [5.039, 7.936, 10.961], [0.83, 7.062, 3.271], [8.087, 1.214, 9.162], [9.989, 1.929, 1.962]], "O": [[2.727, 9.33, 8.677], [6.864, 9.619, 2.04], [3.27, 0.431, 3.798], [3.927, 6.276, 2.232], [6.895, 2.782, 2.407], [7.765, 9.538, 4.23], [5.49, 5.718, 4.06], [1.152, 7.59, 4.487], [6.33, 8.065, 0.332], [0.655, 10.471, 10.603], [8.298, 4.673, 3.52], [10.447, 5.788, 0.702], [5.923, 2.737, 0.251], [9.402, 9.659, 6.204], [1.758, 0.774, 1.55], [9.971, 3.95, 9.941], [7.416, 0.529, 10.154], [9.066, 1.163, 1.226], [5.136, 10.356, 8.828], [9.23, 5.904, 5.647], [1.761, 9.827, 6.219], [3.664, 4.456, 0.269], [1.027, 3.432, 7.456], [1.094, 2.021, 10.415], [0.95, 5.71, 3.026], [5.696, 4.803, 8.825], [8.547, 3.343, 5.883], [10.667, 4.028, 4.534], [10.281, 3.211, 1.5], [5.824, 10.757, 3.893], [9.434, 9.865, 10.96], [8.167, 4.513, 0.792], [7.687, 1.811, 8.023], [6.094, 5.246, 1.815], [3.69, 7.011, 4.808], [10.605, 9.226, 8.071], [5.952, 7.547, 2.649], [5.873, 3.444, 6.63], [8.967, 7.543, 7.337], [3.355, 2.581, 6.538], [1.913, 6.526, 0.424], [1.136, 1.395, 5.526], [5.239, 0.831, 6.728], [6.861, 9.829, 6.814], [4.302, 9.316, 6.594], [4.2, 8.988, 10.844], [7.467, 5.687, 7.203], [9.466, 1.163, 9.597], [10.055, 1.534, 7.172], [1.471, 1.025, 7.964], [8.085, 0.781, 5.584], [10.551, 1.425, 3.061], [2.294, 7.419, 6.928], [5.075, 2.167, 4.507], [4.531, 6.658, 10.781], [3.13, 0.285, 10.36], [0.009, 8.173, 10.742], [0.403, 7.804, 2.211], [5.0, 5.889, 6.411], [1.956, 3.312, 3.518], [5.048, 1.348, 1.985], [1.831, 5.217, 5.415]], "Si": [[2.796, 8.952, 7.103], [9.768, 4.351, 0.446], [1.108, 4.525, 4.127], [5.375, 10.357, 7.225], [1.823, 2.188, 6.789], [1.685, 0.635, 11.018], [2.228, 6.789, 5.441], [9.166, 4.467, 4.88], [8.583, 1.918, 6.617], [7.392, 4.317, 2.242], [0.413, 7.04, 0.754], [8.862, 0.314, 10.955], [4.887, 2.276, 6.102], [3.36, 5.969, 0.766], [3.793, 10.039, 9.686], [7.944, 10.214, 5.677], [6.016, 4.948, 7.248], [4.765, 0.895, 3.529]], "Zr": [[0.274, 10.813, 6.946], [1.535, 1.395, 3.421], [11.03, 2.596, 8.94], [5.552, 4.572, 10.759]]}}, "run_times": ["melt and quench on the learned potential PET-MAD-S 1.6 (with VASP's single points, to correct its pressure), 6 runs (96 to 101 atoms): 3,703 to 5,722 s each on 4 vCPUs (AMD EPYC, Intel Xeon).", "r²SCAN+rVV10 relaxation in VASP, 6 runs (96 to 101 atoms): 261 to 1,079 s each on 16 vCPUs (AMD EPYC, Intel Xeon).", "r²SCAN response to a field in VASP, 4 runs (96 to 101 atoms): 619 to 2,429 s each on 16 vCPUs (AMD EPYC, Intel Xeon).", "r²SCAN+rVV10 force constants in VASP, 4 runs (96 to 101 atoms): 506 to 676 s each on 16 vCPUs (AMD EPYC).", "r²SCAN+rVV10 elastic constants in VASP, 6 runs (96 to 101 atoms): 584 to 1,042 s each on 16 vCPUs (AMD EPYC, Intel Xeon).", "HSE06 levels in VASP, 4 runs (96 to 101 atoms): 96 to 168 s each on 16 vCPUs (AMD EPYC, Intel Xeon).", "r²SCAN optical spectrum in VASP, 4 runs (96 to 101 atoms): 348 to 851 s each on 16 vCPUs (AMD EPYC).", "r²SCAN response to a field in VASP (again, by damped steps, as the Born charges had missed their sum rule), 2 runs (96 to 101 atoms): 1,397 to 1,706 s each on 16 vCPUs (AMD EPYC, Intel Xeon)."]}